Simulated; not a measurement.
{"formula": "C12H15Cl2NO4", "space_group": "P-1", "property": "Bader charges", "method": {"name": "r²SCAN+rVV10, with Bader's analysis of the density", "program": "our DFT code", "known_error": "In our tests on over 100 crystals, our DFT code's and VASP's mean charges of an element differed by 0.01 e in the median, and by about 0.3 e at most, in perchlorates, where our DFT code's match a calculation with all the electrons."}, "notes": ["Sites are numbered by element in the order of the structure's list, and are given only where an element's atoms differ by 0.05 e or more.", "A Bader charge is not an oxidation state: in a salt it's usually smaller, and in an alloy it also counts how the atoms share the space.", "Our own script averages the atoms' charges, and gives any maximum of the density on a bond between two like atoms of a non-metal or metalloid to those atoms.", "The remaining notes are on the crystal's structure and ground state.", "In a crystal of molecules, the gap in r²SCAN+rVV10 was typically 35 to 45% narrower than by G₀W₀ in our tests."], "values": {"mean_charges_e": {"C": 0.38, "H": 0.13, "O": -1.21, "N": -1.15, "Cl": -0.25}, "charges_of_unlike_sites_e": {"C1": 1.75, "C2": 0.57, "C3": 0.04, "C4": 0.05, "C5": 0.04, "C6": 0.43, "C7": 0.5, "C8": 0.51, "C9": 0.07, "C10": 0.05, "C11": 0.29, "C12": 0.28, "H1": 0.04, "H2": 0.02, "H3": 0.08, "H4": 0.05, "H5": 0.08, "H6": 0.06, "H7": 0.07, "H8": 0.53, "H9": 0.09, "H10": 0.06, "H11": 0.1, "H12": 0.51, "H13": 0.08, "H14": 0.09, "H15": 0.07, "O1": -1.29, "O2": -1.28, "O3": -1.17, "O4": -1.12}, "mean_basin_volumes_Å3": {"C": 8.4, "H": 5.6, "O": 15.6, "N": 10.6, "Cl": 29.1}}, "structure": {"cell": {"a": 5.202, "b": 11.025, "c": 11.399, "alpha": 87.21, "beta": 85.03, "gamma": 76.63}, "sites": [["C", "2i", 0.0062, 0.0252, 0.2119], ["C", "2i", 0.0514, 0.762, 0.3395], ["C", "2i", 0.0697, 0.6366, 0.3169], ["C", "2i", 0.1206, 0.4217, 0.6296], ["C", "2i", 0.146, 0.175, 0.5802], ["C", "2i", 0.2197, 0.944, 0.2842], ["C", "2i", 0.2796, 0.4176, 0.0599], ["C", "2i", 0.2886, 0.2739, 0.9159], ["C", "2i", 0.3213, 0.3618, 0.5499], ["C", "2i", 0.3246, 0.2396, 0.5258], ["C", "2i", 0.482, 0.3273, 0.1284], ["C", "2i", 0.5134, 0.8252, 0.0225], ["H", "2i", 0.0779, 0.411, 0.0918], ["H", "2i", 0.0854, 0.2668, 0.9457], ["H", "2i", 0.1652, 0.0782, 0.5613], ["H", "2i", 0.1878, 0.9753, 0.3752], ["H", "2i", 0.2265, 0.5894, 0.2551], ["H", "2i", 0.2988, 0.5126, 0.0715], ["H", "2i", 0.311, 0.8252, 0.0572], ["H", "2i", 0.2895, 0.1783, 0.1466], ["H", "2i", 0.3185, 0.2608, 0.8215], ["H", "2i", 0.3169, 0.6635, 0.8989], ["H", "2i", 0.4152, 0.9567, 0.2508], ["H", "2i", 0.3783, 0.8673, 0.8582], ["H", "2i", 0.4457, 0.3415, 0.2228], ["H", "2i", 0.4689, 0.4074, 0.5075], ["H", "2i", 0.4451, 0.0841, 0.9656], ["O", "2i", 0.0189, 0.1383, 0.1971], ["O", "2i", 0.1679, 0.0213, 0.8249], ["O", "2i", 0.2364, 0.8137, 0.2794], ["O", "2i", 0.3221, 0.3952, 0.937], ["N", "2i", 0.4674, 0.1975, 0.106], ["Cl", "2i", 0.1139, 0.5743, 0.664], ["Cl", "2i", 0.4353, 0.8351, 0.5791]], "relaxed_in": "r²SCAN+rVV10", "starting_structure": "a measured one from the Crystallography Open Database"}, "ground_state": {"method": "r²SCAN+rVV10", "program": "our DFT code", "energy_above_hull_meV_per_atom": 254, "magnetic_order": "none"}, "notes_on_the_results": {"notes": ["The remaining notes are on the crystal's structure and ground state.", "Its volume ends 6% smaller than in the measured structure from which it began. The calculation leaves out thermal and zero-point expansion."]}, "run_times": {"this_property": ["Our DFT code, r²SCAN+rVV10 single point with Bader charges (68 atoms, 72 k-points): 47 s on 16 vCPUs (Intel Xeon)."]}}